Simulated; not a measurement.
{"formula": "Na3LiPb3O8", "space_group": "R-3m", "property": "Bader charges", "method": {"name": "r²SCAN, with Bader's analysis of the density", "program": "our DFT code", "known_error": "In our tests on over 100 crystals, our DFT code's and VASP's mean charges of an element differed by 0.01 e in the median, and by about 0.3 e at most, in perchlorates, where our DFT code's match a calculation with all the electrons."}, "notes": ["Sites are numbered by element in the order of the structure's list, and are given only where an element's atoms differ by 0.05 e or more.", "A Bader charge is not an oxidation state: in a salt it's usually smaller, and in an alloy it also counts how the atoms share the space.", "Our own script averages the atoms' charges, and gives any maximum of the density on a bond between two like atoms of a non-metal or metalloid to those atoms.", "The values leave out spin–orbit coupling.", "The remaining notes are on the crystal's structure and ground state.", "The gap in r²SCAN is typically 20 to 30% too narrow, by our tests."], "structure": {"cell": {"a": 6.51, "c": 16.479}, "sites": [["Na", "9d", 0.5, 0, 0.5], ["Li", "3a", 0, 0, 0], ["Pb", "9e", 0.5, 0, 0], ["O", "6c", 0, 0, 0.2549], ["O", "18h", 0.1646, 0.8354, 0.5997]], "relaxed_in": "r²SCAN", "starting_structure": "a calculated one from the Alexandria database"}, "values": {"mean_charges_e": {"Na": 0.88, "Li": 0.9, "Pb": 2.03, "O": -1.21}, "charges_of_unlike_sites_e": {"O1": -1.25, "O2": -1.19}, "mean_basin_volumes_Å3": {"Na": 8.5, "Li": 3.2, "Pb": 14.1, "O": 16.3}}, "ground_state": {"method": "r²SCAN", "program": "our DFT code", "energy_above_hull_meV_per_atom": 60, "magnetic_order": "none"}, "run_times": {"this_property": ["Our DFT code, r²SCAN single point with Bader charges (15 atoms, 6×6×6 k-mesh): 27 s on 4 vCPUs (Intel Xeon)."]}}